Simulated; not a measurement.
{"formula": "NiCoSe4", "space_group": "P2_1/c", "property": "band gap", "method": {"name": "HSE06, without phonons or spin–orbit coupling", "program": "dft", "known_error": "In our tests HSE06 and r²SCAN disagreed on which magnets are half-metals, as on Co₂MnSi and Co₂FeSi, and we have no test of one spin's gap against measurement."}, "notes": ["HSE06 exaggerates a metal's splitting of the spins, and can make a half-metal of one that really has no such gap, or no moments.", "The calculation keeps the crystal's symmetry, so it could miss a gap that needs orbitals or charges to order, or atoms to pair.", "The remaining notes are on the crystal's structure and ground state.", "Without a U, r²SCAN can turn an insulating sulfide or selenide with moments into a metal, as r²SCAN did GaV₄S₈ in our tests, though most such metals had no gap in HSE06 either.", "r²SCAN can give a metal moments that are too large, or that the real one lacks, and can choose the wrong order."], "structure": {"cell": {"a": 5.92, "b": 5.968, "c": 5.984, "beta": 90.38}, "sites": [["Ni", "2a", 0, 0, 0], ["Co", "2d", 0.5, 0, 0.5], ["Se", "4e", 0.1227, 0.1128, 0.3876], ["Se", "4e", 0.3887, 0.6201, 0.3812]], "relaxed_in": "r²SCAN", "starting_structure": "a calculated one from the Materials Project"}, "values": {"band_gap_eV": 0.0, "gap_of_one_spin_eV": 1.63}, "ground_state": {"method": "r²SCAN", "program": "dft", "energy_above_hull_meV_per_atom": 12, "band_gap_eV": 0.0, "magnetic_order": "ferrimagnetic"}, "notes_on_the_results": {"notes": ["It is a half-metal in HSE06: the minority spin has a gap of 1.63 eV, with the Fermi level about 1.0 eV above the gap's lower edge.", "In r²SCAN it is a half-metal too."]}, "run_times": {"this_property": ["HSE06 single point with band energies, 2 runs (12 atoms, 90 k-points, bands at 16 k-points, spin-polarised): 5.1 to 7.5 min each on 16 vCPUs (Intel Xeon).", "PBEsol+U single point, 6 runs (12 atoms, 16 k-points, spin-polarised): 10 to 14 s each on 4 vCPUs (Intel Xeon), summing to 75 s.", "PBEsol+U search for the lowest filling of the orbitals (12 atoms, 16 k-points, spin-polarised, light settings): 80 s on 4 vCPUs (Intel Xeon).", "Together these used 3.5 vCPU-hours."]}}